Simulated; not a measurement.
{"formula": "Tl3CuNb2Se12", "space_group": "P2_1/c", "property": "the band gap in LAK, TASK, mTASK or HLE17, semilocal stand-ins for a hybrid", "method": {"name": "a meta-GGA made for gaps, starting from the crystal as relaxed in r²SCAN+rVV10", "program": "VASP 6.6.1", "settings": {"functional": "HLE17"}, "in_general": "Each meta-GGA is self-consistent on the ground state's structure and magnetic order, without spin–orbit coupling. Against measured gaps, our mean signed errors for s–p semiconductors and for insulators over 4.5 eV were: TASK +0.1 and −0.5 eV, mTASK +0.4 and +0.5, LAK −0.2 and −2.4, HLE17 −0.3 and −1.7, and r²SCAN −0.6 and −2.5. All were low for oxides with empty d shells, and TASK averaged −0.7 in oxides and fluorides. VASP gives the levels, and our own scripts find the band edges. Any check in GPAW calls Libxc through a wrapper of our own for LAK and HLE17, and makes some of its PAW files afresh."}, "values": {"band_gap_in_HLE17_in_eV": null, "excess_of_the_least_direct_gap_over_the_band_gap_in_HLE17_in_eV": null}, "structure": {"cell": {"a": 9.583, "b": 13.257, "c": 16.919, "beta": 117.73}, "sites": [["Tl", "4e", 0.1108, 0.0908, 0.2341], ["Tl", "4e", 0.2436, 0.5778, 0.9962], ["Tl", "4e", 0.3287, 0.1175, 0.8513], ["Cu", "4e", 0.1073, 0.188, 0.4279], ["Nb", "4e", 0.216, 0.7251, 0.2212], ["Nb", "4e", 0.4083, 0.2235, 0.5839], ["Se", "4e", 0.0032, 0.6407, 0.6309], ["Se", "4e", 0.0007, 0.1116, 0.0167], ["Se", "4e", 0.0615, 0.7059, 0.7992], ["Se", "4e", 0.0824, 0.564, 0.1585], ["Se", "4e", 0.1276, 0.2285, 0.573], ["Se", "4e", 0.3325, 0.7209, 0.6189], ["Se", "4e", 0.3512, 0.6587, 0.3947], ["Se", "4e", 0.3626, 0.6019, 0.8239], ["Se", "4e", 0.3606, 0.158, 0.4379], ["Se", "4e", 0.394, 0.0834, 0.0632], ["Se", "4e", 0.3895, 0.0662, 0.6698], ["Se", "4e", 0.4964, 0.6784, 0.2456]], "relaxed_in": "r²SCAN+rVV10", "starting_structure": "a measured one from the Crystallography Open Database"}, "notes_on_the_results": {"notes": ["Band gap in HLE17, by VASP, on the structure that r²SCAN+rVV10 gave: not settled, since VASP was stopped at our time limit for one cycle."]}, "run_times": {"this_calculation": ["VASP, HLE17 ground state and band-edge search, unfinished (72 atoms, 6 k-points): 5.3 h on 60 vCPUs (AMD EPYC)."]}}